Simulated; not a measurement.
{"title": "Selective deposition: binding and first reactions of RuO₄ [ruthenium tetroxide] on bare Cu(100)", "notation": "A star marks what is bound to the surface.", "series": [{"series": "Selective deposition: RuO₄ [ruthenium tetroxide] on each surface", "what_changes": "the surface"}, {"series": "Selective deposition: each precursor on bare Cu(100)", "what_changes": "the precursor"}], "method": {"slab": "The slab was cut from the bulk crystal, with 4 atomic layers. The lowest 2 are held at the bulk's places. For this record DFT relaxed all but the 32 held atoms of the slab's 64 (Cu₆₄), in a periodic cell of 10.07 by 10.07 Å at 90° (1.01 nm²) that is 22.5 Å high.", "dft": "Plane-wave PAW DFT, with a cutoff of 540 eV (around which the plane waves fade out), a 4×4 mesh of k-points shifted from Γ by 0.5 and 0.5 of a step, Gaussian smearing of 0.2 eV and a dipole correction. Each gas is one molecule in a box, at the same cutoff. Structures were converged on r²SCAN+rVV10's own forces, to 0.03 eV/Å unless a doubt says otherwise, by our optimiser, in which a learned potential only chooses the next point. Each energy is then a single point with a search for lower electronic states, magnetic ones included. The values in optB88-vdW, rev-vdW-DF2 and RPBE are such single points on r²SCAN+rVV10's structures, and not those methods' own minima or saddles. RPBE has no dispersion term, so can put a state that dispersion binds, as it does a large adsorbed molecule, far too high.", "search_for_poses": "Poses of the whole molecule were proposed by the learned potential PET-MAD-S 1.6.0 and another learned potential, from 208 starts and by brief heating. DFT relaxed 6 of the lowest. The bound state is the lowest that stayed whole, of those and of the reactions' own starts, and a lower one may exist.", "search_for_reactions": "The sorts of reaction were chosen by rule, from the molecule's groups and the face's sites. Each was searched with the potential PET-MAD (PET-MAD-S 1.6, learned from r²SCAN without spin), with D3(BJ) added, from many docked starts at a few sites of each kind and from the lowest poses, by climbing from half-made bonds and by driving them. DFT followed the likeliest paths of the likeliest sorts, going by their tops and by how firmly their products are held. A product is its own path's, and a lower one may lie at another site. A saddle has a negative curvature in DFT, and was followed down on both sides. No barrier was searched for between the gas, the bound state and a path's own start. A lower path, or another reaction altogether, may exist.", "warnings": "The optimiser's points go through the program's interface for dynamics, which can warn of a trajectory's energy whenever the search jumps to an unrelated structure. A real change of electronic state at a given structure shows against its single point, and is then listed as a doubt.", "states": "All of these are r²SCAN+rVV10's, unless a key names another method. An atom's number is its place in the cell, and a bonded neighbour is any atom within about 1.3 times the sum of the covalent radii, which at a saddle can be a mere contact. Energies count from the surface before the step, with any arriving gas far away. An imaginary wavenumber is from DFT's curvature along a direction that the optimiser's model gave, so its size is a lower limit. Atoms' moments are Hirshfeld's. Where a molecule has no bound empty level, its LUMO is a state of its box. A d band's centre is taken from 10 eV below the Fermi level to 5 eV above. The dipole is the whole cell's, and is positive where its positive end is on top. Lists of vibrations hold the other atoms still, and so can give a smaller imaginary one. Positions are those of the molecule and the atoms that hold it, with the vacuum along +z."}, "known_errors": ["This method's transition states missed our check against measurements: r²SCAN+rVV10 put 18 of 19, mostly of small molecules on silicon and metals, lower against the gas than experiments do, and was off by 0.38 eV on average (76% of their mean size, or 3.7 decades in a rate at 250 °C), and rev-vdW-DF2 by 0.30 eV (59%). A second check judged r²SCAN+rVV10's mean errors by pass marks that we fixed beforehand. Its measurements are mostly of small molecules, and its desorptions mostly of weakly bound ones, near 200 K. The 55 free-energy barriers to desorption from metals were 22% off, mostly too high, which passes, but is no better than guessing one value for all (rev-vdW-DF2 was 30% off, mostly too low, and misses). Without Au and Ag r²SCAN+rVV10's error is 32%, which would miss. The 31 on bare oxides and graphite were 18% off, which passes (rev-vdW-DF2 was 29% off, and misses). The 20 prefactors of desorption were 1.5 decades off, mostly too high, which only just passes, but is no better than guessing one value for all. The 16 free-energy barriers to a first reaction on metals were 26% off, mostly too low, which misses (rev-vdW-DF2 was 26% off, mostly too low, and misses). The 14 free-energy barriers to a layer's decomposition on metals were 51% off, mostly too high, which misses, and is no better than guessing one value for all (rev-vdW-DF2 was 50% off, and misses). The worst was four times too high, in a perfect layer that left its fragments no free site, and 3 more layers gave no value. The 10 chances that a precursor reacts at a collision were 4.2 decades off, too high in 8, which misses, and is no better than guessing one value for all (rev-vdW-DF2 was 4.0 decades off, too high in 8, and misses). About half of those references are our estimates from the dose that saturates a face, whereas the calculation is for its best site. The 12 chances that H₂ or CH₄ reacts at a collision with a metal were 1.6 decades off, too high in 12, which passes (rev-vdW-DF2 was 1.0 decades off, too high in 10, and passes). The 43 full layers' densities were 27% off, which misses. On metals the outcome was right for 42 of 43 molecules that react on heating, and 18 of 27 that leave whole, which misses. Another 5 of its slowest cases hadn't ended. No rate was checked for a precursor of Mo, Ru or Hf, on a native oxide, or for any precursor on a layer.", "In r²SCAN+rVV10, 39 bound states moved by 0.02 eV on average (1% of the binding), and by 0.2 eV at most. The tops of 34 fastest reactions moved by 0.11 eV (11% of the barrier): four were lower by 0.1 to 0.5 eV, and three were higher, the worst by 0.8 and 1.2 eV. Once a slower reaction's top fell by 0.5 eV, which made it the fastest. Both searches share their potentials and their rules for sites, so they can miss the same path.", "Outside the rates, energies are electronic ones, extrapolated to no smearing, with no zero-point, thermal or entropy terms and no spin–orbit coupling. They hold for this slab and coverage, and the slab's size wasn't varied for this case.", "The face is one ideal slab, without steps, defects or impurities other than any that its description names, and it carries one such molecule in each cell.", "These are calculated steps on ideal slabs, and no forecast of whether or where a film grows, even where the methods agree. A rule that we built on such steps called 22 of 50 published cases of selective deposition rightly (44%), where always saying “no selectivity” gets 25."], "binding": {"value": {"quantity": "adsorption energy, which is negative where it binds. With its sign turned it's the barrier to desorption, if none lies in the way of adsorption", "eV": {"r²SCAN+rVV10": -3.67, "optB88-vdW": -2.76, "rev-vdW-DF2": -2.63, "RPBE": -1.23}, "agreement": "The slab's 3 methods with dispersion agree on the sign, and span 1.04 eV, or 28% of r²SCAN+rVV10's value. RPBE, without dispersion, has the same sign as r²SCAN+rVV10."}, "relaxed_poses_above_the_lowest_in_r²SCAN+rVV10_eV": "0.00, 0.00, 0.00, 0.00, 0.15, 0.20. These are the relaxations' own energies, before any search for a lower magnetic state.", "held_by": "6 bonds between its O and the face's Cu and 2 bonds between its Ru and the face's Cu", "shortest_distances_Å": {"its O to the face's Cu": 1.92, "its Ru to the face's Cu": 2.8}, "its_most_stretched_bond": "Ru–O, by 15%", "states": {"the surface alone": {"bonded_neighbours_Å": {"Cu61": "8 Cu at 2.48 to 2.52", "Cu64": "8 Cu at 2.49 to 2.52"}, "bader_charges_e": {"Cu61": -0.02, "Cu64": -0.02}, "work_function_eV": 4.66, "d_band_centres_from_the_fermi_level_eV": {"Cu61": -2.52, "Cu64": -2.52}, "dipole_e_Å": 0.01}, "the free molecule": {"bonded_neighbours_Å": {"Ru65": "O69 1.68, O66 1.68, O68 1.68, O67 1.68", "O67": "Ru65 1.68", "O68": "Ru65 1.68"}, "bader_charges_e": {"Ru65": 2.42, "O67": -0.61, "O68": -0.61}, "homo_lumo_gap_eV": {"r²SCAN+rVV10": 3.5}}, "the bound molecule": {"bonded_neighbours_Å": {"Cu61": "O67 1.92, 8 Cu at 2.40 to 2.72, Ru65 2.80", "Cu64": "O68 1.92, 8 Cu at 2.40 to 2.72, Ru65 2.80", "Ru65": "O69 1.66, O68 1.89, O67 1.89, O66 1.94, Cu61 2.80, Cu64 2.80", "O67": "Ru65 1.89, Cu61 1.92, Cu57 1.96", "O68": "Ru65 1.89, Cu64 1.92, Cu60 1.96"}, "bader_charges_e": {"Cu61": 0.28, "Cu64": 0.28, "Ru65": 1.85, "O67": -0.97, "O68": -0.97, "sum over the atoms from the gas": -1.8}, "moments_muB": {"cell": 0.86, "Cu61": 0.01, "Cu64": 0.01, "Ru65": 0.54, "O67": 0.05, "O68": 0.05}, "work_function_eV": 5.26, "dipole_e_Å": -0.36}}, "vibrations": {"method": "r²SCAN+rVV10, harmonic, with imaginary wavenumbers written as negative", "moving_atoms": "O4Ru", "zero_point_energy_less_the_reactants_eV": -0.05, "wavenumbers_per_cm": [966, 582, 561, 499, 408, 406, 314, 251, 223, 180, 153, 147, 104, 76, 59]}, "positions_Å": "Cu49 15.12 15.12 11.43; Cu52 15.12 12.57 11.43; Cu57 10.05 15.13 11.46; Cu60 10.05 12.56 11.46; Cu61 12.62 15.21 11.27; Cu64 12.62 12.49 11.26; Ru65 12.45 13.85 13.71; O66 14.07 13.85 12.66; O67 11.47 15.20 12.81; O68 11.48 12.50 12.81; O69 12.40 13.84 15.37"}, "reactions": [{"sort": "scission of its Ru–O bond", "equation": "RuO₄ → RuO₃* + O*", "reacting_bonds": {"where_the_path's_search_began": "over one Cu atom", "bonds_to_break": ["Ru65–O68"], "pairs_that_the_search_drew_together": ["Ru65–Cu61", "O68–Cu61"]}, "outcome": "One saddle was found on the path. The product has a lower form, which a learned potential found and DFT relaxed, and the way to it wasn't calculated. The reaction energy is that form's.", "doubts": ["Some of these results are doubtful; see the notes after them."], "values": [{"quantity": "barrier, from the bound molecule to the highest saddle", "eV": {"r²SCAN+rVV10": 0.22, "optB88-vdW": 0.3, "rev-vdW-DF2": 0.26, "RPBE": 0.36}, "agreement": "The slab's 3 methods with dispersion span 0.08 eV, or 36% of r²SCAN+rVV10's value."}, {"quantity": "energy of the highest saddle, from the reactants apart", "eV": {"r²SCAN+rVV10": -3.45, "optB88-vdW": -2.46, "rev-vdW-DF2": -2.37, "RPBE": -0.87}, "agreement": "The slab's 3 methods with dispersion agree on the sign, and span 1.08 eV, or 31% of r²SCAN+rVV10's value. RPBE, without dispersion, has the same sign as r²SCAN+rVV10."}, {"quantity": "reaction energy with all the products on the surface, from the reactants apart", "eV": {"r²SCAN+rVV10": -4.26, "optB88-vdW": -3.24, "rev-vdW-DF2": -3.15, "RPBE": -1.79}, "agreement": "The slab's 3 methods with dispersion agree on the sign, and span 1.11 eV, or 26% of r²SCAN+rVV10's value. RPBE, without dispersion, has the same sign as r²SCAN+rVV10."}], "states": [{"state": "the path's start", "is": "a minimum", "energy_eV": -3.46, "lengths_Å": {"Ru65–O68": 2.12, "Ru65–Cu61": 2.51, "O68–Cu61": 2.04}, "bonded_neighbours_Å": {"Cu61": "O68 2.04, 8 Cu at 2.44 to 2.73, Ru65 2.51", "Ru65": "O69 1.65, O66 1.91, O67 1.91, O68 2.12, Cu61 2.51, Cu64 2.69, Cu49 2.91, Cu52 2.94", "O68": "Cu61 2.04, Cu57 2.08, Cu64 2.10, Cu60 2.12, Ru65 2.12"}, "bader_charges_e": {"Cu61": 0.14, "Ru65": 1.6, "O68": -1.06, "sum over the atoms from the gas": -2.01}, "work_function_eV": 5.39, "dipole_e_Å": -0.43, "other_bonds_since_the_reactants": "Cu49–Ru65, Cu49–O67, Cu52–Ru65, Cu52–O66, Cu52–O67, Cu57–O68, Cu60–O68, Cu64–Ru65 and 2 more formed"}, {"state": "the saddle", "is": "a saddle", "energy_eV": -3.45, "lengths_Å": {"Ru65–O68": 2.25, "Ru65–Cu61": 2.49, "O68–Cu61": 2.05}, "imaginary_wavenumber_per_cm": 49, "bonded_neighbours_Å": {"Cu61": "O68 2.05, 8 Cu at 2.43 to 2.70, Ru65 2.49", "Ru65": "O69 1.65, O66 1.89, O67 1.91, O68 2.25, Cu61 2.49, Cu64 2.68, Cu49 2.81, Cu52 2.90", "O68": "Cu57 2.03, Cu61 2.05, Cu60 2.06, Cu64 2.12, Ru65 2.25"}, "bader_charges_e": {"Cu61": 0.14, "Ru65": 1.55, "O68": -1.06, "sum over the atoms from the gas": -2.05}, "work_function_eV": 5.38, "dipole_e_Å": -0.42, "other_bonds_since_the_reactants": "Cu49–Ru65, Cu49–O67, Cu52–Ru65, Cu52–O66, Cu52–O67, Cu57–O68, Cu60–O68, Cu64–Ru65 and 2 more formed"}, {"state": "the path's end", "is": "a minimum", "energy_eV": -3.82, "lengths_Å": {"Ru65–O68": 3.51, "Ru65–Cu61": 2.82, "O68–Cu61": 1.97}, "bonded_neighbours_Å": {"Cu61": "O68 1.97, 8 Cu at 2.47 to 2.64, Ru65 2.82", "Ru65": "O69 1.69, O66 1.84, O67 1.86, Cu49 2.46, Cu61 2.82, Cu52 2.85", "O68": "Cu57 1.92, Cu60 1.94, Cu61 1.97, Cu64 2.03"}, "bader_charges_e": {"Cu61": 0.3, "Ru65": 1.43, "O68": -1.07, "sum over the atoms from the gas": -2.26}, "moments_muB": {"cell": 1.7, "Cu61": 0.02, "Ru65": 1.01, "O68": 0.0}, "work_function_eV": 5.37, "dipole_e_Å": -0.42, "other_bonds_since_the_reactants": "Cu49–Ru65, Cu49–O67, Cu52–Ru65, Cu52–O66, Cu53–O67, Cu57–O68, Cu60–O68, Cu64–O66 and 1 more formed"}, {"state": "the settled product", "bonded_neighbours_Å": {"Cu61": "O68 1.96, 8 Cu at 2.48 to 2.61", "Ru65": "O69 1.67, O67 1.79, O66 1.88, Cu49 2.49, Cu53 2.69, Cu52 2.78", "O68": "Cu60 1.95, Cu64 1.96, Cu57 1.96, Cu61 1.96"}, "bader_charges_e": {"Cu61": 0.26, "Ru65": 1.43, "O68": -1.07}, "moments_muB": {"cell": 0.37, "Cu61": 0.0, "Ru65": 0.22, "O68": 0.0}, "work_function_eV": 5.36, "dipole_e_Å": -0.42}], "vibrations_at_its_top": {"method": "r²SCAN+rVV10, harmonic, with imaginary wavenumbers written as negative", "moving_atoms": "O4Ru", "zero_point_energy_less_the_reactants_eV": -0.05, "wavenumbers_per_cm": [982, 587, 519, 468, 421, 353, 328, 296, 259, 223, 173, 153, 95, 93, -17]}, "positions_Å": {"the saddle": "Cu49 5.04 5.13 11.45; Cu52 5.11 2.43 11.54; Cu57 -0.02 5.06 11.43; Cu60 -0.02 2.53 11.42; Cu61 2.48 5.12 11.31; Cu64 2.44 2.42 11.24; Ru65 3.33 3.89 13.30; O66 3.46 2.06 12.82; O67 5.19 3.92 12.89; O68 1.29 3.82 12.35; O69 2.95 4.63 14.73", "the settled product": "Cu49 5.01 5.06 11.32; Cu52 5.00 2.47 11.42; Cu53 7.59 5.12 11.42; Cu56 7.58 2.45 11.40; Cu57 0.00 5.07 11.37; Cu60 -0.01 2.50 11.37; Cu61 2.53 5.06 11.38; Cu64 2.52 2.50 11.37; Ru65 6.04 4.14 13.39; O66 6.29 2.34 12.87; O67 7.65 4.90 13.30; O68 1.25 3.77 12.13; O69 4.78 4.52 14.42"}, "notes_on_the_results": {"doubts": ["At the path's start Ru65–O68 parted already. No saddle was located for that, and one may lie higher.", "A lower electronic state turned up at the path's end, and was relaxed there. The path itself was followed in a higher one."]}}], "rates": {"about": "Rates are by transition-state theory, from each named method's energies on r²SCAN+rVV10's structures, with a value for each temperature. The spread is the range of the methods' logarithms. rev-vdW-DF2 and optB88-vdW are close kin, so their agreement shows little. Gases are ideal, with their translation, rigid rotation, symmetry number and spin. Calculated vibrations are r²SCAN+rVV10's harmonic ones, of the whole molecule and of the surface's light atoms that it engages. A small imaginary one counts as real, and any under 50 cm⁻¹ is raised to that. Every site is taken to cover 0.2 nm², to match the calculated one, to ignore its neighbours and to trap each molecule that strikes it while it's empty. Desorption follows from that by detailed balance. “At once” marks a constant over kT/h, about 10¹³ s⁻¹, where this theory fails and no spread is given. A reaction's rate is how fast an unreacted site is converted for good, if that were its only reaction. A product can fall back until its by-product leaves, or until a further step uses it up, which is assumed to take a second. Only the time that a site spends unreacted is counted, so a rate can exceed that step's. The rate includes the wait for a molecule, so it can't exceed the collisions, and methods that all reach that limit may still differ on the barrier. Tunnelling, other conformers and a weakly bound molecule's free gliding are left out, so the spread isn't the whole error. These are single steps on an ideal face, and not rates of growth.", "celsius": [150, 250, 350, 450], "gas_pressure_Pa": 10, "log10_collisions_with_a_site_per_second": [4.3, 4.3, 4.2, 4.2], "the_whole_molecule": {"vibrations": "calculated", "entropy_of_adsorption_J_per_mol_K_at_250_C_and_1_bar": -154, "desorption": {"log10_prefactor_per_second_at_250_C": 16.1, "arrhenius_activation_energy_eV_at_250_C": {"r²SCAN+rVV10": 3.61, "rev-vdW-DF2": 2.57, "optB88-vdW": 2.7}, "log10_rate_constant_per_second": {"r²SCAN+rVV10": [-26.9, -18.7, -13.1, -9.1], "rev-vdW-DF2": [-14.5, -8.7, -4.7, -1.9], "optB88-vdW": [-16.1, -9.9, -5.8, -2.8], "spread": [12.4, 10.0, 8.4, 7.2]}}, "log10_share_of_sites_taken_if_it_did_not_react": {"r²SCAN+rVV10": [0.0, 0.0, 0.0, 0.0], "rev-vdW-DF2": [0.0, 0.0, 0.0, 0.0], "optB88-vdW": [0.0, 0.0, 0.0, 0.0], "spread": [0.0, 0.0, 0.0, 0.0]}}, "reactions": [{"equation": "RuO₄ → RuO₃* + O*", "vibrations": "calculated", "over_its_transition_state_from_the_bound_molecule": {"log10_prefactor_per_second_at_250_C": 12.0, "arrhenius_activation_energy_eV_at_250_C": {"r²SCAN+rVV10": 0.22, "rev-vdW-DF2": 0.26, "optB88-vdW": 0.3}, "log10_rate_constant_per_second": {"r²SCAN+rVV10": [9.3, 9.8, 10.2, 10.4], "rev-vdW-DF2": [8.9, 9.5, 9.9, 10.2], "optB88-vdW": [8.4, 9.1, 9.5, 9.9], "spread": [0.9, 0.7, 0.7, 0.5]}}, "log10_reverse_rate_constant_per_second": {"r²SCAN+rVV10": [2.4, 4.2, 5.4, 6.3], "rev-vdW-DF2": [2.7, 4.5, 5.7, 6.6], "optB88-vdW": [2.8, 4.5, 5.7, 6.6], "spread": [0.4, 0.3, 0.3, 0.3]}, "log10_chance_that_a_colliding_molecule_reacts_before_it_leaves": {"r²SCAN+rVV10": [0.0, 0.0, 0.0, 0.0], "rev-vdW-DF2": [0.0, 0.0, 0.0, 0.0], "optB88-vdW": [0.0, 0.0, 0.0, 0.0], "spread": [0.0, 0.0, 0.0, 0.0]}, "log10_rate_per_site_per_second": {"r²SCAN+rVV10": [4.3, 4.2, 4.1, 3.8], "rev-vdW-DF2": [4.3, 4.2, 3.9, 3.5], "optB88-vdW": [4.3, 4.1, 3.7, 3.2], "spread": [0.0, 0.1, 0.4, 0.6]}}]}, "run_times": ["placing of the adsorbate's starts, by geometry alone: 3 s on 4 vCPUs (AMD EPYC).", "relaxations with a learned potential, and not DFT, 2 runs (69 atoms): 1 to 17 s each on one shared H100.", "anneals by molecular dynamics, and relaxations with a learned potential, and not DFT, 2 runs (69 atoms): 48 to 61 s each on one shared H100.", "search for poses with the learned potential PET-MAD-S 1.6.0 and D3 (69 atoms): 1,198 s on 16 vCPUs (AMD EPYC).", "r²SCAN+rVV10 relaxation, with the learned potential PET-MAD choosing the steps, 7 runs (64 to 69 atoms): 111 to 1,381 s each on 16 vCPUs (AMD EPYC, Intel Xeon).", "r²SCAN+rVV10 single point, with a search for lower electronic states, 4 runs (64 to 69 atoms): 576 to 1,959 s each on 16 vCPUs (AMD EPYC).", "r²SCAN+rVV10 relaxation of a molecule in the DFT code, with the learned potential PET-MAD choosing the steps (5 atoms): 27 s on 8 vCPUs (AMD EPYC).", "r²SCAN+rVV10 single point of a molecule in the DFT code, with a search for lower electronic states (5 atoms): 35 s on 8 vCPUs (AMD EPYC).", "r²SCAN+rVV10 relaxation, with the learned potential PET-MAD choosing the steps, 3 runs (69 atoms): 1,266 to 4,313 s each on 32 vCPUs (AMD EPYC, Intel Xeon).", "r²SCAN+rVV10 single point, with a search for lower electronic states, 4 runs (69 atoms): 432 to 1,337 s each on 32 vCPUs (AMD EPYC, Intel Xeon).", "search for the step's paths with the learned potential PET-MAD and D3(BJ) (69 atoms): 2,761 s on 16 vCPUs (AMD EPYC).", "r²SCAN+rVV10 search for saddles and their ends in the DFT code, with the learned potential PET-MAD choosing the steps (69 atoms): 6,581 s on 32 vCPUs (Intel Xeon).", "a run of the DFT code that needed more memory (69 atoms): 2,746 s on 16 vCPUs (Intel Xeon).", "rev-vdW-DF2 single point, with a search for lower electronic states, 2 runs (69 atoms): 442 to 542 s each on 32 vCPUs (AMD EPYC, Intel Xeon).", "optB88-vdW single point, with a search for lower electronic states, 2 runs (69 atoms): 336 to 813 s each on 32 vCPUs (AMD EPYC, Intel Xeon).", "RPBE single point, with a search for lower electronic states, 2 runs (69 atoms): 254 to 647 s each on 32 vCPUs (AMD EPYC).", "rev-vdW-DF2 single point of a molecule in the DFT code, with a search for lower electronic states (5 atoms): 14 s on 8 vCPUs (AMD EPYC).", "optB88-vdW single point of a molecule in the DFT code, with a search for lower electronic states (5 atoms): 13 s on 8 vCPUs (AMD EPYC).", "RPBE single point of a molecule in the DFT code, with a search for lower electronic states (5 atoms): 11 s on 8 vCPUs (AMD EPYC).", "rev-vdW-DF2 single point, with a search for lower electronic states (64 atoms): 715 s on 16 vCPUs (Intel Xeon).", "optB88-vdW single point, with a search for lower electronic states (64 atoms): 811 s on 16 vCPUs (Intel Xeon).", "RPBE single point, with a search for lower electronic states (64 atoms): 531 s on 16 vCPUs (Intel Xeon).", "rev-vdW-DF2 single points on 3 structures in the DFT code, with a search for lower electronic states (69 atoms): 1,931 s on 32 vCPUs (AMD EPYC).", "optB88-vdW single points on 3 structures in the DFT code, with a search for lower electronic states (69 atoms): 2,788 s on 32 vCPUs (Intel Xeon).", "RPBE single points on 3 structures in the DFT code, with a search for lower electronic states (69 atoms): 3,455 s on 32 vCPUs (Intel Xeon).", "r²SCAN+rVV10 force constants by finite differences in the DFT code, 2 runs (69 atoms): 4,154 to 12,115 s each on 32 vCPUs (Intel Xeon).", "r²SCAN+rVV10 force constants by finite differences in the DFT code (5 atoms): 96 s on 8 vCPUs (AMD EPYC).", "r²SCAN+rVV10 force constants by finite differences in the DFT code (69 atoms): 2,770 s on 16 vCPUs (Intel Xeon)."]}